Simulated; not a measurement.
{"material": "amorphous SiO₂/largely crystalline HfO₂ with an oxide layer of 75% Sr and 25% Nd", "family": "dipole layers between amorphous silica and largely crystalline hafnia", "design": {"dopant": "Nd", "codopant": "Sr", "share": 75}, "added_cations_1e14_per_cm2": {"Nd": 1.81, "Sr": 5.44}, "method": "Learned potentials made this structure. NEP89 quenched the two films, and PET-MAD relaxed them, and then, with every mass set to 25 u, melted the middle of the stack at 5000 K, held it at 3200 K for 4.5 ps, cooled it to 1400 K in 9 ps and then to 100 K, and relaxed it. r²SCAN in our DFT code at 500 eV (PAW, Γ point, dipole correction) then relaxed it for up to 12 steps, towards 0.12 eV/Å. Atoms tagged 0 stayed where the potentials put them, and those tagged 2 moved as one body. The undoped stacks' and crystalline oxides' values were calculated beforehand in our DFT code, with the same PAW files. A threshold shift is the vacuum step of a blank, which is the same stack with a layer of HfO₂, less this stack's. The learned potential is poor for open 4f shells, so it melted La in place of Nd, and only the DFT relaxation tells the two apart. There Nd is trivalent, with its 4f electrons held in the core, so their levels are left out of the gap.", "check_against_measurements": "This method missed its check: for six elements, differences between mean shifts were 0.32 V off, where 0.25 was allowed and predicting no change gives 0.44. That supports a large change's direction, and not its size. The other quantities are unchecked. No measured shift was compared for Nd. Measured with Sr alone, in other stacks: the most negative of five caps of unknown dose (Kirsch et al., Applied Physics Letters, 2008), whose shifts were 0.25 to 0.6 V in size (Sivasubramani et al., VLSI Symposium 2007).", "limits": "There is no silicon channel, gate metal or fixed charge, and the layer was put at the interface by hand. The potentials have no explicit long-range electrostatics. PET-MAD's energies favour large dipoles more than r²SCAN's do, so it probably exaggerates differences between layers. The slab's free faces can set its gap. The melt's height is fixed by an assumed volume for each oxide, which the added thickness mostly repeats.", "note": "This is one small glass. Its step scatters from glass to glass by 0.6 to 1.2 V, depending on the layer, so only the mean of many is a prediction. A state's shares are as our DFT code divides it among the atoms, and another division would give other shares.", "caution": "Some of these results are doubtful; see the notes after them.", "zero_of_the_shifts": "The blank only adds HfO₂ to HfO₂, which should shift nothing, yet its vacuum step lies 0.26 ± 0.05 V from that of the stack with no layer, for an unknown cause. So the zero of these shifts is unsure by about that much, and those from the blank were mostly more negative than the measured ones.", "threshold_shift_of_all_cells_V": {"mean": -0.955, "standard_error": 0.083, "cells": 128, "mean_from_the_stack_with_no_layer": -0.69}, "r2SCAN": {"vacuum_step_hafnia_less_silica_eV": 0.563, "slab_gap_eV": 3.45, "highest_filled_state_shares": {"Si": 0.0, "O": 0.95, "Hf": 0.04, "Sr": 0.0, "Nd": 0.0}, "lowest_empty_state_shares": {"Si": 0.29, "O": 0.67, "Hf": 0.0, "Sr": 0.04, "Nd": 0.0}, "threshold_shift_V": -2.396, "largest_force_left_eV_per_angstrom": 0.04, "dopants": {"Nd": {"effective_coordination_number": 4.68, "oxygen_bond_angstrom": 2.357, "share_of_its_oxygens_on_Si": 0.45, "share_of_its_oxygens_on_Hf": 0.64}, "Sr": {"effective_coordination_number": 5.46, "oxygen_bond_angstrom": 2.545, "share_of_its_oxygens_on_Si": 0.52, "share_of_its_oxygens_on_Hf": 0.52}}, "Si_O_Si_bridges": 43, "oxygens_on_one_Si": 10, "O_O_bonds": 0}, "structure_from_the_learned_potentials": {"cell_angstrom": [10.5, 10.5, 29.0], "elements": "Si O O O O Si O Si O O O O O O O O Si O O O O Si Si O Si Si Si Si O O O O O O O O O Si O O O Si Si O O O Si O Si Si Si Si O O Si O O O O O O O Si Si O O Si Si O Si O O Hf O O O Hf O O Hf O Hf Hf Hf O O O Hf Hf Hf O O O O O O O O O O O Hf O Hf Hf O O O Hf Hf O Hf O Hf O O O O O Hf Hf O O O O O Hf O O O O Hf Hf O Hf O O O O O O O Hf Hf O Sr Nd Nd Sr O Sr O O Sr Sr O O O O O Sr", "tags": "11111001100110100000000001110111011111111100100110011011011010110000000121211111112121121212121212212222112111111121222221222111221221112222122211111111111111111", "positions_angstrom": [[2.805, 8.281, 12.946], [5.855, 3.734, 11.173], [10.216, 9.624, 12.318], [2.672, 7.444, 11.527], [4.071, 0.008, 10.324], [8.188, 0.898, 6.737], [1.486, 5.811, 5.089], [4.21, 0.284, 11.923], [0.094, 7.144, 11.474], [5.612, 6.841, 7.085], [10.018, 4.666, 8.348], [8.313, 3.551, 10.201], [9.099, 7.666, 13.66], [2.063, 1.444, 7.708], [8.826, 9.165, 10.23], [3.98, 1.221, 5.76], [5.26, 0.381, 6.331], [0.76, 6.857, 7.404], [5.217, 0.581, 7.931], [10.128, 4.132, 5.841], [8.543, 2.496, 7.064], [6.962, 6.324, 7.884], [1.515, 7.2, 5.998], [6.756, 0.891, 5.925], [4.861, 9.972, 9.039], [1.493, 6.35, 11.193], [9.619, 2.559, 10.351], [8.427, 0.663, 15.759], [9.312, 0.175, 5.763], [4.152, 1.881, 12.174], [7.419, 5.807, 11.678], [1.617, 5.161, 12.294], [3.102, 7.544, 6.211], [1.287, 8.108, 13.655], [5.669, 10.252, 12.538], [3.04, 9.904, 12.665], [6.285, 9.373, 9.682], [0.579, 3.896, 12.812], [0.871, 10.342, 10.068], [10.439, 1.939, 9.026], [6.608, 5.459, 9.226], [5.303, 3.043, 12.547], [1.259, 4.335, 5.802], [4.125, 8.691, 8.346], [1.549, 5.789, 9.685], [7.865, 5.227, 7.018], [2.407, 1.551, 6.078], [6.522, 2.159, 13.208], [10.37, 8.068, 12.802], [0.943, 5.465, 8.225], [9.067, 4.085, 7.097], [7.758, 9.162, 8.994], [9.902, 1.255, 15.476], [0.387, 9.993, 7.628], [9.93, 10.238, 10.871], [8.463, 9.713, 16.523], [1.448, 0.438, 5.382], [9.132, 1.131, 11.019], [4.881, 4.025, 13.728], [7.754, 7.709, 8.316], [0.181, 3.225, 11.364], [8.077, 10.421, 8.083], [7.101, 4.66, 10.598], [6.198, 0.699, 13.869], [0.643, 8.482, 5.445], [5.111, 9.277, 6.006], [0.287, 9.986, 6.004], [4.492, 8.036, 6.889], [2.027, 2.975, 5.344], [0.948, 0.635, 8.629], [1.867, 4.512, 7.305], [1.52, 3.058, 13.804], [8.616, 9.592, 22.373], [2.516, 2.657, 16.415], [4.735, 9.585, 23.859], [9.003, 6.045, 20.306], [10.308, 0.834, 19.799], [6.126, 6.232, 15.922], [7.466, 1.826, 16.476], [2.31, 6.05, 18.344], [1.154, 0.878, 18.137], [5.033, 7.819, 19.652], [0.781, 0.83, 23.47], [2.301, 9.606, 18.406], [7.501, 0.843, 22.09], [8.947, 7.708, 18.229], [7.636, 0.148, 14.346], [6.033, 0.838, 23.484], [7.256, 6.134, 17.499], [3.373, 6.076, 22.379], [3.617, 9.564, 20.194], [1.926, 9.578, 23.897], [6.181, 6.122, 19.52], [4.735, 6.079, 23.861], [3.714, 6.09, 20.167], [1.928, 6.075, 23.898], [3.615, 2.603, 20.213], [7.181, 6.091, 23.911], [1.93, 2.576, 23.897], [2.285, 9.534, 16.361], [4.785, 4.335, 21.896], [0.784, 7.828, 23.474], [4.782, 0.833, 21.898], [0.782, 4.328, 23.473], [2.35, 2.584, 18.505], [3.78, 0.842, 18.177], [4.738, 2.587, 23.852], [3.754, 4.361, 18.16], [7.794, 2.668, 18.45], [10.252, 7.714, 19.829], [8.871, 5.982, 16.193], [4.866, 0.822, 19.839], [6.46, 4.208, 17.883], [10.247, 4.367, 19.798], [10.028, 0.842, 21.886], [6.102, 2.424, 19.578], [10.033, 7.837, 21.89], [4.786, 7.828, 21.901], [9.986, 9.592, 23.844], [6.032, 4.338, 23.486], [8.619, 6.091, 22.379], [1.093, 7.86, 18.19], [7.504, 7.84, 22.093], [7.181, 2.589, 23.906], [7.178, 9.589, 23.903], [8.865, 9.431, 20.252], [5.082, 4.411, 19.643], [6.158, 9.791, 19.629], [2.255, 0.828, 22.082], [9.987, 6.086, 23.852], [8.829, 2.684, 20.271], [8.617, 2.592, 22.375], [3.371, 9.579, 22.38], [0.866, 9.594, 19.936], [7.843, 9.402, 18.482], [1.002, 6.071, 19.927], [10.03, 4.34, 21.89], [2.259, 7.826, 22.089], [7.503, 4.345, 22.095], [2.255, 4.327, 22.084], [1.197, 4.268, 18.26], [9.989, 2.588, 23.846], [6.034, 7.835, 23.488], [3.371, 2.58, 22.375], [3.9, 7.633, 13.881], [0.029, 3.976, 16.076], [1.743, 0.961, 15.219], [10.377, 7.7, 16.177], [7.203, 8.207, 12.09], [3.672, 7.819, 18.168], [7.706, 5.373, 14.124], [6.368, 8.049, 17.908], [5.031, 0.639, 14.954], [3.017, 5.28, 14.452], [5.048, 2.854, 16.227], [9.864, 4.491, 13.652], [9.095, 4.118, 18.129], [8.724, 0.82, 18.526], [1.677, 6.054, 16.344], [0.873, 2.552, 20.019], [4.765, 8.504, 16.023]]}, "structure_after_r2SCAN": {"cell_angstrom": [10.5, 10.5, 29.0], "elements": "Si O O O O Si O Si O O O O O O O O Si O O O O Si Si O Si Si Si Si O O O O O O O O O Si O O O Si Si O O O Si O Si Si Si Si O O Si O O O O O O O Si Si O O Si Si O Si O O Hf O O O Hf O O Hf O Hf Hf Hf O O O Hf Hf Hf O O O O O O O O O O O Hf O Hf Hf O O O Hf Hf O Hf O Hf O O O O O Hf Hf O O O O O Hf O O O O Hf Hf O Hf O O O O O O O Hf Hf O Sr Nd Nd Sr O Sr O O Sr Sr O O O O O Sr", "tags": "11111001100110100000000001110111011111111100100110011011011010110000000121211111112121121212121212212222112111111121222221222111221221112222122211111111111111111", "positions_angstrom": [[2.983, 8.178, 12.873], [5.973, 3.628, 11.095], [10.325, 9.52, 12.292], [2.802, 7.434, 11.408], [4.041, -0.018, 10.306], [8.188, 0.898, 6.737], [1.486, 5.811, 5.089], [4.329, 0.184, 11.893], [0.235, 7.065, 11.409], [5.612, 6.841, 7.085], [10.018, 4.666, 8.348], [8.402, 3.505, 10.159], [9.342, 7.49, 13.656], [2.063, 1.444, 7.708], [8.846, 9.174, 10.235], [3.98, 1.221, 5.76], [5.26, 0.381, 6.331], [0.76, 6.857, 7.404], [5.217, 0.581, 7.931], [10.128, 4.132, 5.841], [8.543, 2.496, 7.064], [6.962, 6.324, 7.884], [1.515, 7.2, 5.998], [6.756, 0.891, 5.925], [4.861, 9.972, 9.039], [1.648, 6.306, 11.132], [9.703, 2.523, 10.324], [8.754, 0.3, 15.441], [9.312, 0.175, 5.763], [4.341, 1.773, 12.16], [7.537, 5.706, 11.648], [1.851, 5.094, 12.19], [3.102, 7.544, 6.211], [1.476, 7.993, 13.582], [5.804, 10.084, 12.355], [3.172, 9.83, 12.687], [6.283, 9.377, 9.65], [0.855, 3.765, 12.644], [0.91, 10.341, 10.057], [10.402, 1.89, 8.951], [6.645, 5.43, 9.213], [5.558, 2.86, 12.471], [1.259, 4.335, 5.802], [4.125, 8.691, 8.346], [1.656, 5.757, 9.624], [7.865, 5.227, 7.018], [2.407, 1.551, 6.078], [6.809, 1.918, 12.98], [10.543, 7.969, 12.752], [0.943, 5.465, 8.225], [9.067, 4.085, 7.097], [7.762, 9.165, 9.012], [10.216, 0.877, 15.102], [0.387, 9.993, 7.628], [9.987, 10.204, 10.889], [8.793, 9.358, 16.205], [1.448, 0.438, 5.382], [9.255, 1.127, 11.076], [5.285, 3.808, 13.717], [7.754, 7.709, 8.316], [0.391, 3.199, 11.166], [8.077, 10.421, 8.083], [7.188, 4.6, 10.548], [6.461, 0.473, 13.662], [0.643, 8.482, 5.445], [5.111, 9.277, 6.006], [0.287, 9.986, 6.004], [4.492, 8.036, 6.889], [2.027, 2.975, 5.344], [0.948, 0.635, 8.629], [1.867, 4.512, 7.305], [1.811, 2.874, 13.56], [9.001, 9.248, 22.079], [2.831, 2.367, 16.158], [5.12, 9.241, 23.565], [9.365, 5.695, 19.985], [10.656, 0.512, 19.505], [6.4, 6.045, 15.643], [7.815, 1.472, 16.157], [2.652, 5.748, 18.094], [1.488, 0.565, 17.816], [5.37, 7.521, 19.379], [1.166, 0.487, 23.176], [2.636, 9.286, 18.132], [7.886, 0.499, 21.795], [9.256, 7.392, 17.938], [7.879, -0.202, 14.038], [6.418, 0.494, 23.189], [7.537, 5.89, 17.225], [3.758, 5.732, 22.084], [3.982, 9.233, 19.89], [2.312, 9.234, 23.603], [6.525, 5.826, 19.225], [5.121, 5.736, 23.566], [4.073, 5.763, 19.865], [2.313, 5.732, 23.603], [3.987, 2.276, 19.921], [7.566, 5.748, 23.617], [2.316, 2.233, 23.602], [2.636, 9.24, 16.075], [5.171, 3.992, 21.601], [1.169, 7.485, 23.18], [5.167, 0.489, 21.604], [1.168, 3.984, 23.179], [2.698, 2.26, 18.248], [4.126, 0.51, 17.889], [5.124, 2.244, 23.558], [4.134, 4.04, 17.871], [8.168, 2.329, 18.135], [10.585, 7.382, 19.54], [9.148, 5.622, 15.978], [5.226, 0.506, 19.555], [6.866, 3.929, 17.581], [10.614, 4.028, 19.514], [10.414, 0.499, 21.592], [6.445, 2.101, 19.219], [10.418, 7.493, 21.596], [5.171, 7.484, 21.607], [10.371, 9.248, 23.55], [6.417, 3.994, 23.191], [9.004, 5.748, 22.084], [1.415, 7.546, 17.912], [7.889, 7.496, 21.799], [7.566, 2.245, 23.611], [7.563, 9.245, 23.608], [9.231, 9.104, 19.95], [5.455, 4.096, 19.358], [6.532, 9.503, 19.371], [2.64, 0.484, 21.788], [10.372, 5.742, 23.558], [9.185, 2.33, 19.969], [9.002, 2.248, 22.08], [3.757, 9.235, 22.086], [1.23, 9.287, 19.651], [8.186, 9.101, 18.206], [1.364, 5.761, 19.661], [10.415, 3.996, 21.595], [2.644, 7.483, 21.794], [7.888, 4.001, 21.8], [2.64, 3.984, 21.789], [1.586, 3.959, 18.014], [10.374, 2.244, 23.552], [6.419, 7.492, 23.193], [3.756, 2.236, 22.081], [4.152, 7.486, 13.673], [0.404, 3.688, 15.821], [2.013, 0.663, 15.05], [10.636, 7.33, 15.955], [7.36, 8.036, 12.268], [3.998, 7.504, 17.887], [7.908, 4.961, 13.999], [6.671, 7.793, 17.645], [5.331, 0.41, 14.776], [3.383, 5.091, 14.288], [5.335, 2.536, 16.077], [10.12, 4.299, 13.485], [9.536, 3.682, 17.824], [9.085, 0.481, 18.206], [1.946, 5.756, 16.076], [1.246, 2.208, 19.746], [5.058, 8.335, 15.816]]}, "notes_on_the_results": {"known_limit": "Where our DFT code holds a lanthanide's 4f shell in the core, it uses pslibrary's PAW files with an added f projector. That projector was set by agreement with VASP, so a repeat in VASP isn't wholly independent. "}, "run_times": ["melt and quench of 2 cells with the learned potential PET-MAD, 64 runs (161 atoms): 1,930 to 5,712 s each on 4 vCPUs (AMD EPYC, Intel Xeon).", "r²SCAN relaxation in our DFT code, 128 runs (161 atoms): 146 to 1,354 s each on 16 vCPUs (AMD EPYC, Intel Xeon).", "HSE06 single point in our DFT code, 4 runs (161 atoms): 535 to 1,103 s each on 16 vCPUs (AMD EPYC, Intel Xeon)."]}